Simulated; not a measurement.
{"formula": "ZnTiO3", "space_group": "R-3", "property": "barrier to an ion's migration", "of": {"ion": "Zn", "charge": 2, "mechanism": "vacancy", "path": "the easiest"}, "method": {"name": "HSE06 in a supercell, on paths from nudged elastic bands in the learned potential PET-MAD", "program": "The DFT code, with UPET 0.3.1 and ASE 3.30 for the paths", "known_error": "In our tests on 21 barriers of charged defects in insulators, nearly all of them vacancies, HSE06 missed the measured one by 0.16 eV on average and was too low in 17, where r²SCAN missed by 0.13 eV."}, "notes": ["The barrier is the least energy, above the lowest form of one isolated vacancy, at which the hops that were found join into an endless path. The energy to make the vacancy, its binding to other defects, and zero-point motion are left out.", "The supercell has 80 atoms and repeats every 10.1 Å, with the crystal's lattice held. The vacancy is made by removing Zn²⁺, against a uniform background charge, so no polaron goes with it. The lattice is r²SCAN's, and HSE06's own could give another barrier. The potential has no notion of charge, so its own energies may be those of another charge.", "The potential's own values and the size corrections come from structures that the learned potential PET-MAD relaxed and DFT didn't. The potential was trained on r²SCAN, and has no notion of charge.", "Each energy has its own size correction, for the strain between the defect and its periodic copies, which the potential finds in a cell of 320 atoms. By a sum over point charges, the charge's interaction with its copies makes the barrier too high by about 0.7 eV divided by the static permittivity, which wasn't calculated.", "HSE06 samples the supercell's whole zone with one special k-point.", "Fixed settings of the search for hops, unless a run says otherwise: BFGS relaxes the defect's forms to 0.015 eV/Å or for 150 steps, whichever comes first. A band starts with 5 to 9 images between its ends, and has springs of 1 eV/Å² and the improved tangent. FIRE moves it to 0.3 eV/Å or for 25 steps, and then, with its top image climbing and looser limits for the others, to 0.04 eV/Å or for 80 steps. A band that passes a resting place is split there. A top image that hasn't settled is then moved on its own, by BFGS. A hop is given up if its ends relax to other places, if over 0.12 eV/Å is left on its top image, or if an atom jumps over 2.2 Å between images. In a larger cell BFGS relaxes each form and saddle to 0.01 eV/Å or for 110 steps, with a saddle kept from moving along its band. Any band still running 120 minutes into the search is stopped, and so is any relaxation at 180 minutes.", "Fixed settings of DFT's correction of a hop: it takes up to 10 quasi-Newton steps, which start from the potential's force constants and move no atom over 0.2 Å. They end once the next is predicted to change the energy by under 0.02 eV, or 0.06 after the last that is allowed, and that change is added. A saddle whose first forces reach 0.15 eV/Å (rms) is also tested by a step off it, if any step is left. HSE06 takes its own such steps after the semilocal functional's, from that one's geometry and force constants wherever it has settled the cell.", "The remaining notes are on the crystal's structure and ground state.", "In a wide-gap oxide of Ti, V, Nb, Ta, Mo or W, the gap in r²SCAN is typically 0 to 15% below the measured edge of absorption, by our tests."], "caution": "Some of these results are doubtful; see the notes after them.", "structure": {"cell": {"a": 5.071, "c": 13.874}, "sites": [["Zn", "6c", 0, 0, 0.1395], ["Ti", "6c", 0, 0, 0.3542], ["O", "18f", 0.0163, 0.3702, 0.9209]], "relaxed_in": "r²SCAN", "starting_structure": "a calculated one from the Materials Project"}, "values": {"barrier_eV": 0.69, "hops_calculated_in_DFT": [{"between": "two Zn sites", "length_Å": 3.02, "saddle_above_the_lowest_form_eV": 0.69}], "neighbours_of_the_moving_ion": {"at_the_limiting_saddle": "2 O at 1.78 Å", "nearest_other_atom_there": "O at 2.13 Å", "nearest_O_there_had_they_not_moved": "1.49 to 1.53 Å", "nearest_O_when_it_is_on_its_lattice_site": "6 at 2.02 to 2.23 Å"}, "size_correction_in_the_barrier_eV": -0.06, "by_the_learned_potential_alone": {"barrier_eV": 0.72, "energies_along_the_limiting_hop_without_size_correction_eV": [0.0, 0.21, 0.61, 0.78, 0.56, 0.21, 0.0], "limiting_hop_bows_by_Å": 0.2}}, "ground_state": {"method": "r²SCAN", "program": "dft", "energy_above_hull_meV_per_atom": 9, "magnetic_order": "none"}, "notes_on_the_results": {"notes": ["The path that was followed crosses the crystal in the ab plane. With other hops, which only the potential followed here and puts no higher than the limiting one, a path crosses the crystal in all three directions.", "For comparison, r²SCAN by the DFT code puts the limiting saddle 0.77 eV above the same form of the vacancy, with the same correction for the cell's size, where HSE06 has 0.69. The semilocal functional's forces were already small for the vacancy, which it left as the potential had relaxed it.", "On the vacancy as the potential had relaxed it, HSE06 found forces of 0.32 eV/Å (rms), and took 1 step, which moved atoms by up to 0.02 Å. On the saddle as r²SCAN had relaxed it, HSE06 found forces of 0.29 eV/Å (rms), and took 1 step, which moved atoms by up to 0.03 Å.", "HSE06's barrier was sought only for the easiest path. In the semilocal functional, the easiest path takes 0.77 eV, and joining hops into one network in all three directions takes 0.77 eV, by a calculation that rests partly on structures which only the potential relaxed.", "In the supercell the potential has 0.78 eV for the saddle that limits its own easiest path, and on the same structures, with no atom moved, a second potential, PET-OMat, has 0.90 eV.", "The search follows a limited number of forms and hops, and can miss a lower path. Of 4 candidate hops, 2 were followed to a saddle.", "The remaining notes are on the crystal's structure and ground state.", "Only estimates put some other structures of this formula higher, so one may still be lower. They rest partly on a stored DFT result in the DFT code's r²SCAN, and partly on structures that a learned potential relaxed, and DFT didn't."]}, "run_times": {"this_property": ["HSE06 single point, 6 runs: from 4 s (10 atoms, 3×3×3 k-mesh) to 57 s (79 atoms, 1 k-point, charged cell) on 16 vCPUs (AMD EPYC), summing to 3.8 min.", "r²SCAN single point, 4 runs: from 2 s (10 atoms, 3×3×3 k-mesh) to 18 s (79 atoms, 1 k-point, charged cell) on 4 vCPUs (AMD EPYC), summing to 50 s.", "The learned potential PET-MAD, relaxations and nudged elastic bands for a vacancy's hops (79 atoms, at least 2 paths, minima and saddles relaxed again with 319 atoms): 3.1 min on 16 vCPUs (Intel Xeon).", "The learned potential PET-MAD, finite-difference Hessian to precondition DFT's steps, 2 runs (79 atoms): 2.1 min each on 4 vCPUs (AMD EPYC).", "Together these used 2.2 vCPU-hours."]}}